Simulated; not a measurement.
{"formula": "RbBr2Cl", "space_group": "R3m", "property": "effective masses", "method": {"name": "r²SCAN+rVV10 without spin–orbit coupling or phonons, as the bare bands' conductivity masses, averaged over each edge's carriers at 300 K", "program": "The DFT code and BoltzTraP2 26.3.1", "known_error": "In our tests against HSE06 with spin–orbit coupling, r²SCAN's mean masses were 8% off for the electrons of 12 semiconductors and 13% off for the holes of nine, which were mostly too light."}, "notes": ["A carrier's mass is the harmonic mean over directions.", "The distance to the next band is the least at one k-point, among the states within 0.1 eV of the edge.", "Coordinates of k are in the reciprocal axes of the conventional cell.", "The remaining notes are on the crystal's structure and ground state.", "The gap of a halide in r²SCAN+rVV10 is typically 25 to 35% too narrow, by our tests."], "caution": "The crystal's structure or ground state is in some doubt; see the notes after the results.", "structure": {"cell": {"a": 6.071, "c": 11.787}, "sites": [["Rb", "3a", 0, 0, 0], ["Br", "3a", 0, 0, 0.2972], ["Br", "3a", 0, 0, 0.5103], ["Cl", "3a", 0, 0, 0.7181]], "relaxed_in": "r²SCAN+rVV10", "starting_structure": "a calculated one from the Alexandria database"}, "values": {"electron_mass_mₑ": 1.2, "electron_masses_by_direction_mₑ": {"in the ab plane": 4.6, "along c": 0.47}, "electron_density_of_states_mass_mₑ": 2.9, "effective_density_of_conduction_states_at_300_K_per_cm3": 1.2e+20, "conduction_bottom_at": "near k = (0, 0, 0.66)", "distance_to_the_next_conduction_band_eV": 3.66, "hole_mass_mₑ": 2.2, "hole_masses_by_direction_mₑ": {"in the ab plane": 3.2, "along c": 1.4}, "hole_density_of_states_mass_mₑ": 6.2, "effective_density_of_valence_states_at_300_K_per_cm3": 3.9e+20, "valence_top_at": "zone-boundary point k = (0, 0.5, 1)", "distance_to_the_next_valence_band_eV": 0.0}, "ground_state": {"method": "r²SCAN+rVV10", "program": "dft", "energy_above_hull_meV_per_atom": 40, "magnetic_order": "none"}, "notes_on_the_results": {"notes": ["The remaining notes are on the crystal's structure and ground state.", "The crystal's relaxation began in space group Cm with 4 atoms in the primitive cell, and ended within 0.03 Å of the higher symmetry of space group R3m.", "The crystal lies 40 meV per atom above another structure of this formula, one from our own calculations in space group Pnma."]}, "run_times": {"this_property": ["r²SCAN+rVV10 single point with band energies, 3 runs (4 atoms, 80 k-points): from 9 s (bands at 1 k-point) to 18 s (bands at 266 k-points) on 4 vCPUs (Intel Xeon), summing to 42 s.", "r²SCAN+rVV10 single point with band energies, 3 runs (4 atoms, 80 k-points): from 9 s (bands at 306 k-points) to 10 s (bands at 320 k-points) on 16 vCPUs (Intel Xeon), summing to 28 s.", "BoltzTraP2, band interpolation and Boltzmann transport (4 atoms, 3 bands, 653 irreducible k-points): 10 s on 4 vCPUs (AMD EPYC).", "Together these used 11 vCPU-minutes."]}}